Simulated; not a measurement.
{"formula": "Ba2GaSn2", "space_group": "Amm2", "property": "electric field gradients and quadrupole couplings", "method": {"name": "r²SCAN", "program": "dft", "known_error": "In our tests on 74 crystals, 83 quadrupole couplings of various elements lay typically 10% from the measured ones, and within 25% four times in five, though small ones can be far off."}, "notes": ["The gradients are for atoms at rest. Vzz is the tensor's principal value of largest size. A coupling is the size of eQVzz/h, for the isotope's tabulated quadrupole moment Q (Stone, IAEA, INDC(NDS)-0833, 2021). A site's number counts its element's sites in the structure's order.", "Spin–orbit coupling is left out, which can move the gradients at and beside Sn. In our tests it moved some heavy elements' by next to nothing, and Bi's in Bi₂Se₃ by over half.", "At Ba1, Ba2, Sn1 and Sn2, a coarser mesh of k-points may change the gradient by up to a quarter, or by 0.04 × 10²¹ V/m² where it is small."], "structure": {"cell": {"a": 5.058, "b": 4.384, "c": 15.554}, "sites": [["Ba", "2a", 0, 0, 0], ["Ba", "2a", 0, 0, 0.2376], ["Ga", "2b", 0.5, 0, 0.4252], ["Sn", "2b", 0.5, 0, 0.608], ["Sn", "2b", 0.5, 0, 0.8278]], "relaxed_in": "r²SCAN", "starting_structure": "a calculated one from the Alexandria database"}, "values": {"sites": {"Ba1": {"Vzz_1e21_V_per_m2": 9.06, "asymmetry": 0.67, "isotope": "137Ba", "quadrupole_coupling_size_MHz": 51.7, "highest_NQR_line_MHz": 27.7}, "Ba2": {"Vzz_1e21_V_per_m2": 7.73, "asymmetry": 0.48, "isotope": "137Ba", "quadrupole_coupling_size_MHz": 44.1, "highest_NQR_line_MHz": 22.9}, "Ga": {"Vzz_1e21_V_per_m2": -4.68, "asymmetry": 0.77, "Vzz_axis": "along b", "isotope": "69Ga", "quadrupole_coupling_size_MHz": 19.4, "highest_NQR_line_MHz": 10.6}, "Sn1": {"Vzz_1e21_V_per_m2": -23.2, "asymmetry": 0.29}, "Sn2": {"Vzz_1e21_V_per_m2": 10.3, "asymmetry": 0.77}}}, "ground_state": {"method": "r²SCAN", "program": "dft", "energy_above_hull_meV_per_atom": 112, "magnetic_order": "none"}, "notes_on_the_results": {"notes": ["By Löwdin's projections, Ga's p orbital along the axis of Vzz holds 0.75 electrons, and the two across it 0.73 each on average. These counts move charge from anions to cations, so they compare only between sites with like neighbours, and to about 0.03 electron. In our tests an imbalance of under 0.2 electron followed the gradient poorly."]}, "run_times": {"this_property": ["r²SCAN single point with electric field gradients (5 atoms, 2,304 k-points): 21 s on 16 vCPUs (Intel Xeon).", "r²SCAN single point with electric field gradients (5 atoms, 1,050 k-points): 49 s on 4 vCPUs (Intel Xeon).", "r²SCAN single point (5 atoms, 576 k-points): 37 s on 4 vCPUs (Intel Xeon).", "Together these used 11 vCPU-minutes."]}}